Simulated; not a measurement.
{"series": "The ions of Y(vinyl)₃₋ₙClₙ, in the gas", "what_changes": "the number of vinyl ligands that Cl replaces, n", "about": "These values are gathered from the members' own records, and the series may have further members that aren't given here. A pair of members is compared in the methods that have both. The methods disagree on it if two put it in opposite orders, each by more than any stated margin, and it's otherwise too close to tell if one is within that margin. Signs are counted likewise. A percentage is null where the mean size is within the margin. Agreement between methods doesn't show that they're right.", "quantities": [{"quantity": "the vertical ionisation energy, in eV", "methods_and_checks": ["Single points in PySCF, in a triple-zeta basis with diffuse functions (quadruple zeta for CCSD(T)), on ωB97X-D3(BJ) structures, with a shared spin–orbit shift and, unless the value is vertical, zero-point energy. A member may never have been made. The check that follows covers only the members that are marked as within it. On 24 measured vertical ionisation energies of transition metals' compounds (d⁰ and d¹⁰ halides and oxides, metallocenes and two carbonyls), ωB97M-V is off by a mean of 0.22 eV (2.3%), which passes the limit of 5% that was set beforehand, as do its trends."], "members": [{"member": "Y(vinyl)3", "note": "Y(vinyl)3 has 3 further Y–C contacts at a bonding distance (2.63, 2.64 Å) and 3 further Y–H contacts at a bonding distance (2.33, 2.35 Å).", "ωB97M-V": 8.87, "PBE0-D3(BJ)": 8.4, "r²SCAN-D4": 8.09, "B2GP-PLYP-D3(BJ)": 8.62, "CCSD(T)": 8.8}, {"member": "Y(vinyl)Cl2", "note": "Y(vinyl)Cl2 has 1 further Y–C contact at a bonding distance (2.60 Å) and 1 further Y–H contact at a bonding distance (2.30 Å).", "ωB97M-V": 9.99, "PBE0-D3(BJ)": 9.73, "r²SCAN-D4": 9.51, "B2GP-PLYP-D3(BJ)": 9.91, "CCSD(T)": 9.92}, {"member": "YCl3", "ωB97M-V": 11.57, "PBE0-D3(BJ)": 10.98, "r²SCAN-D4": 10.68, "B2GP-PLYP-D3(BJ)": 11.35, "CCSD(T)": 11.66}], "agreement": {"margin": 0.05, "all methods": {"on_each_member's_sign": {"agree": 3, "disagree": 0}, "on_each_pair's_order": {"agree": 3, "disagree": 0}}, "PBE0-D3(BJ) against ωB97M-V": {"on_each_member's_sign": {"agree": 3, "disagree": 0}, "on_each_pair's_order": {"agree": 3, "disagree": 0}, "mean_difference": -0.44, "mean_absolute_difference_as_percent_of_the_mean_size": 4.3, "mean_absolute_difference_in_changes_between_members_as_percent_of_their_mean_size": 12.2}, "r²SCAN-D4 against ωB97M-V": {"on_each_member's_sign": {"agree": 3, "disagree": 0}, "on_each_pair's_order": {"agree": 3, "disagree": 0}, "mean_difference": -0.717, "mean_absolute_difference_as_percent_of_the_mean_size": 7.1, "mean_absolute_difference_in_changes_between_members_as_percent_of_their_mean_size": 15.2}, "B2GP-PLYP-D3(BJ) against ωB97M-V": {"on_each_member's_sign": {"agree": 3, "disagree": 0}, "on_each_pair's_order": {"agree": 3, "disagree": 0}, "mean_difference": -0.183, "mean_absolute_difference_as_percent_of_the_mean_size": 1.8, "mean_absolute_difference_in_changes_between_members_as_percent_of_their_mean_size": 6.3}, "CCSD(T) against ωB97M-V": {"on_each_member's_sign": {"agree": 3, "disagree": 0}, "on_each_pair's_order": {"agree": 3, "disagree": 0}, "mean_difference": -0.0167, "mean_absolute_difference_as_percent_of_the_mean_size": 0.8, "mean_absolute_difference_in_changes_between_members_as_percent_of_their_mean_size": 5.9}}}, {"quantity": "the adiabatic ionisation energy, in eV", "methods_and_checks": ["Single points in PySCF, in a triple-zeta basis with diffuse functions (quadruple zeta for CCSD(T)), on ωB97X-D3(BJ) structures, with a shared spin–orbit shift and, unless the value is vertical, zero-point energy. A member may never have been made. Each ion has the lowest form that any start reached. Other isomers weren't searched for, and may lie lower. The check that follows covers only the members that are marked as within it. On 23 measured adiabatic ionisation energies of transition metals' compounds (small oxides, carbonyls, Cp compounds and three monofluorides), ωB97M-V is off by a mean of 0.22 eV (2.9%), which passes the limit of 5% that was set beforehand, as do its trends."], "members": [{"member": "Y(vinyl)3", "note": "Y(vinyl)3 has 3 further Y–C contacts at a bonding distance (2.63, 2.64 Å) and 3 further Y–H contacts at a bonding distance (2.33, 2.35 Å). Y(vinyl)3⁺ has 1 new C–C contact at a bonding distance (1.43 Å). So this value isn't comparable with an intact ion's.", "ωB97M-V": 5.2, "PBE0-D3(BJ)": 4.82, "r²SCAN-D4": 4.87, "B2GP-PLYP-D3(BJ)": 5.12, "CCSD(T)": 5.28}, {"member": "Y(vinyl)Cl2", "note": "Y(vinyl)Cl2 has 1 further Y–C contact at a bonding distance (2.60 Å) and 1 further Y–H contact at a bonding distance (2.30 Å). Y(vinyl)Cl2⁺ has 1 stretched or broken Y–H bond (3.23 Å). So this value isn't comparable with an intact ion's.", "ωB97M-V": 8.74, "PBE0-D3(BJ)": 8.57, "r²SCAN-D4": 8.48, "B2GP-PLYP-D3(BJ)": 8.69, "CCSD(T)": 8.79}, {"member": "YCl3", "ωB97M-V": 10.6, "PBE0-D3(BJ)": 10.4, "r²SCAN-D4": 10.32, "B2GP-PLYP-D3(BJ)": 10.6, "CCSD(T)": 10.72}], "agreement": {"margin": 0.05, "all methods": {"on_each_member's_sign": {"agree": 3, "disagree": 0}, "on_each_pair's_order": {"agree": 3, "disagree": 0}}, "PBE0-D3(BJ) against ωB97M-V": {"on_each_member's_sign": {"agree": 3, "disagree": 0}, "on_each_pair's_order": {"agree": 3, "disagree": 0}, "mean_difference": -0.25, "mean_absolute_difference_as_percent_of_the_mean_size": 3.1, "mean_absolute_difference_in_changes_between_members_as_percent_of_their_mean_size": 3.9}, "r²SCAN-D4 against ωB97M-V": {"on_each_member's_sign": {"agree": 3, "disagree": 0}, "on_each_pair's_order": {"agree": 3, "disagree": 0}, "mean_difference": -0.29, "mean_absolute_difference_as_percent_of_the_mean_size": 3.5, "mean_absolute_difference_in_changes_between_members_as_percent_of_their_mean_size": 1.3}, "B2GP-PLYP-D3(BJ) against ωB97M-V": {"on_each_member's_sign": {"agree": 3, "disagree": 0}, "on_each_pair's_order": {"agree": 3, "disagree": 0}, "mean_difference": -0.0433, "mean_absolute_difference_as_percent_of_the_mean_size": 0.5, "mean_absolute_difference_in_changes_between_members_as_percent_of_their_mean_size": 1.5}, "CCSD(T) against ωB97M-V": {"on_each_member's_sign": {"agree": 3, "disagree": 0}, "on_each_pair's_order": {"agree": 3, "disagree": 0}, "mean_difference": 0.0833, "mean_absolute_difference_as_percent_of_the_mean_size": 1.0, "mean_absolute_difference_in_changes_between_members_as_percent_of_their_mean_size": 1.3}}}, {"quantity": "the adiabatic electron affinity, in eV", "methods_and_checks": ["Single points in PySCF, in a triple-zeta basis with diffuse functions (quadruple zeta for CCSD(T)), on ωB97X-D3(BJ) structures, with a shared spin–orbit shift and, unless the value is vertical, zero-point energy. A member may never have been made. Each ion has the lowest form that any start reached. Other isomers weren't searched for, and may lie lower. The check that follows covers only the members that are marked as within it. On 36 measured adiabatic electron affinities of transition metals' compounds (mostly oxides and carbonyls, with only two halides), ωB97M-V is off by a mean of 0.20 eV (9.8%), which passes the limit of 12% that was set beforehand, as do its trends."], "members": [{"member": "Y(vinyl)3", "note": "Y(vinyl)3 has 3 further Y–C contacts at a bonding distance (2.63, 2.64 Å) and 3 further Y–H contacts at a bonding distance (2.33, 2.35 Å).", "ωB97M-V": 0.2, "PBE0-D3(BJ)": 0.4, "r²SCAN-D4": 0.39, "B2GP-PLYP-D3(BJ)": 0.36, "CCSD(T)": 0.41}, {"member": "Y(vinyl)Cl2", "note": "Y(vinyl)Cl2 has 1 further Y–C contact at a bonding distance (2.60 Å) and 1 further Y–H contact at a bonding distance (2.30 Å).", "ωB97M-V": 0.99, "PBE0-D3(BJ)": 1.12, "r²SCAN-D4": 1.16, "B2GP-PLYP-D3(BJ)": 1.08, "CCSD(T)": 1.13}, {"member": "YCl3", "ωB97M-V": 1.45, "PBE0-D3(BJ)": 1.54, "r²SCAN-D4": 1.59, "B2GP-PLYP-D3(BJ)": 1.52, "CCSD(T)": 1.55}], "agreement": {"margin": 0.05, "all methods": {"on_each_member's_sign": {"agree": 3, "disagree": 0}, "on_each_pair's_order": {"agree": 3, "disagree": 0}}, "PBE0-D3(BJ) against ωB97M-V": {"on_each_member's_sign": {"agree": 3, "disagree": 0}, "on_each_pair's_order": {"agree": 3, "disagree": 0}, "mean_difference": 0.14, "mean_absolute_difference_as_percent_of_the_mean_size": 15.9, "mean_absolute_difference_in_changes_between_members_as_percent_of_their_mean_size": 8.8}, "r²SCAN-D4 against ωB97M-V": {"on_each_member's_sign": {"agree": 3, "disagree": 0}, "on_each_pair's_order": {"agree": 3, "disagree": 0}, "mean_difference": 0.167, "mean_absolute_difference_as_percent_of_the_mean_size": 18.9, "mean_absolute_difference_in_changes_between_members_as_percent_of_their_mean_size": 4.0}, "B2GP-PLYP-D3(BJ) against ωB97M-V": {"on_each_member's_sign": {"agree": 3, "disagree": 0}, "on_each_pair's_order": {"agree": 3, "disagree": 0}, "mean_difference": 0.107, "mean_absolute_difference_as_percent_of_the_mean_size": 12.1, "mean_absolute_difference_in_changes_between_members_as_percent_of_their_mean_size": 7.2}, "CCSD(T) against ωB97M-V": {"on_each_member's_sign": {"agree": 3, "disagree": 0}, "on_each_pair's_order": {"agree": 3, "disagree": 0}, "mean_difference": 0.15, "mean_absolute_difference_as_percent_of_the_mean_size": 17.0, "mean_absolute_difference_in_changes_between_members_as_percent_of_their_mean_size": 8.8}}}, {"quantity": "the peak of the total cross section for ionisation by electrons, in Å²", "methods_and_checks": ["The binary-encounter-Bethe (BEB) model, on PySCF's Hartree–Fock orbitals with its threshold moved to DFT's ionisation energy, or on G₀W₀'s levels from ωB97X-D3(BJ). Both have core potentials beyond Ne. On 1 measured peak cross section of a transition metal's compound, BEB on Hartree–Fock's levels is off by 0.30 Å² (2.0%), but that is too few to judge."], "members": [{"member": "Y(vinyl)3", "note": "Y(vinyl)3 has 3 further Y–C contacts at a bonding distance (2.63, 2.64 Å) and 3 further Y–H contacts at a bonding distance (2.33, 2.35 Å).", "BEB on Hartree–Fock's levels": 19.2, "BEB on G₀W₀'s levels": 21.3}, {"member": "Y(vinyl)Cl2", "note": "Y(vinyl)Cl2 has 1 further Y–C contact at a bonding distance (2.60 Å) and 1 further Y–H contact at a bonding distance (2.30 Å).", "BEB on Hartree–Fock's levels": 15.0, "BEB on G₀W₀'s levels": 16.6}, {"member": "YCl3", "BEB on Hartree–Fock's levels": 13.1, "BEB on G₀W₀'s levels": 14.6}], "agreement": {"BEB on G₀W₀'s levels against BEB on Hartree–Fock's levels": {"on_each_member's_sign": {"agree": 3, "disagree": 0}, "on_each_pair's_order": {"agree": 3, "disagree": 0}, "mean_difference": 1.73, "mean_absolute_difference_as_percent_of_the_mean_size": 11.0, "mean_absolute_difference_in_changes_between_members_as_percent_of_their_mean_size": 9.8}}}, {"quantity": "the mean static electronic polarisability, in Å³", "methods_and_checks": ["ωB97M-V without its VV10 term, in PySCF, with all electrons in x2c-TZVPPall and diffuse functions. The polarisability is the electronic part alone, from the dipole in small static fields. The check that follows covers only the members that are marked as within it. On 16 measured polarisabilities (of hydrides, halides, three metallocenes and OsO4), ωB97M-V is off by a mean of 0.31 Å³ (3.6%), which passes the limit of 6% that was set beforehand, as do its trends."], "members": [{"member": "Y(vinyl)3", "note": "Y(vinyl)3 has 3 further Y–C contacts at a bonding distance (2.63, 2.64 Å) and 3 further Y–H contacts at a bonding distance (2.33, 2.35 Å).", "ωB97M-V": 16.6}, {"member": "Y(vinyl)Cl2", "note": "Y(vinyl)Cl2 has 1 further Y–C contact at a bonding distance (2.60 Å) and 1 further Y–H contact at a bonding distance (2.30 Å).", "ωB97M-V": 13.2}, {"member": "YCl3", "ωB97M-V": 11.7}]}]}